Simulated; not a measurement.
{"formula": "NaGe2VO6", "space_group": "C2/c", "property": "magnetic ordering temperature, exchange couplings and magnons", "method": {"name": "r²SCAN+U (U = 1 eV on V) fit to collinear orders' energies, with a classical Monte Carlo", "program": "The DFT code and UppASD 6.0.2", "known_error": "On oxides and fluorides with a U it was mostly too low, and came within a quarter of the measured ordering temperature for 7 of 9 in our first test but only 1 of 11 in a second, where it gave 0.1 to 2 times the measured one, and it was far too high for a ferromagnetic iodide."}, "notes": ["The couplings are from the energies of collinear orders, with the relaxed crystal held. 14 runs were made, in cells of up to 40 atoms. The k-meshes have 24 to 48 points.", "The magnons are from linear spin-wave theory without anisotropy.", "The Curie–Weiss temperature is much rougher than an ordering temperature, and can have the wrong sign where couplings compete.", "A coupling's neighbours are the number of such pairs that an atom of its first site has, on average.", "With the same couplings, quantum spins S would have mean-field and Curie–Weiss temperatures (S + 1)/S times as large as these classical ones.", "With a U the couplings and magnons may still be too strong. Classical spins order too low, which can hide that in the temperature.", "The remaining notes are on the crystal's structure and ground state.", "In our tests on oxides, the gap in r²SCAN with a U missed measured ones by 0.5 eV on average, and was about as often too wide as too narrow.", "r²SCAN+U can choose the wrong magnetic order, or give one to a crystal that really has none."], "structure": {"cell": {"a": 9.982, "b": 8.795, "c": 5.477, "beta": 105.53}, "sites": [["Na", "4e", 0, 0.1911, 0.25], ["Ge", "8f", 0.2119, 0.0965, 0.7672], ["V", "4e", 0, 0.5914, 0.25], ["O", "8f", 0.1069, 0.4147, 0.1357], ["O", "8f", 0.1352, 0.2704, 0.6731], ["O", "8f", 0.1403, 0.0231, 1.004]], "relaxed_in": "r²SCAN+U (U = 1 eV on V)", "starting_structure": "a measured one from the Crystallography Open Database"}, "values": {"neel_temperature_K": 13, "mean_field_temperature_K": 22, "curie_weiss_temperature_K": -16, "model_keeps_the_order": true, "magnon_bandwidth_meV": 6.5, "fastest_magnon_speed_km_per_s": 2.0, "mean_spins_with_what_they_induce_μB": {"V": 2.0}, "chief_couplings": [{"pair": "V–V", "distance_Å": 3.18, "neighbours": 2, "spins": "opposed", "J_meV": -2.16}, {"pair": "V–V", "distance_Å": 5.48, "neighbours": 2, "spins": "parallel", "J_meV": -0.06}, {"pair": "V–V", "distance_Å": 5.73, "neighbours": 2, "spins": "opposed", "J_meV": -0.36}, {"pair": "V–V", "distance_Å": 6.65, "neighbours": 4, "spins": "parallel", "J_meV": 0.23}, {"pair": "V–V", "distance_Å": 6.89, "neighbours": 2, "spins": "opposed", "J_meV": 0.05}]}, "measured": ["The measured magnetic order is antiferromagnetic, down to 2.5 K, by magnetic susceptibility and NMR, on a powder (Pedrini et al., arXiv:cond-mat/0402482, 2004).", "The measured Néel temperature is 18 K, from the magnetic susceptibility, on a powder (Pedrini et al., arXiv:cond-mat/0402482, 2004).", "The measured Weiss temperature is −39 ± 5 K, from the magnetic susceptibility, on a powder (Pedrini et al., arXiv:cond-mat/0402482, 2004).", "A real order can be non-collinear, or repeat over a longer distance than any of the few arrangements that are calculated.", "A measured Weiss temperature is the intercept of a fit, and depends on the range that is fitted and on the crystal field as well as on the exchange.", "Measured: Curie-Weiss temperature -39 K (give or take 5, from the magnetic susceptibility, on a powder)."], "ground_state": {"method": "r²SCAN+U", "program": "dft", "energy_above_hull_meV_per_atom": 0, "magnetic_order": "antiferromagnetic"}, "notes_on_the_results": {"notes": ["They are fitted to E = −Σ J e·e over pairs of unit vectors, so a positive J favours parallel spins. There are 5 couplings, out to 6.9 Å, which take in those of longer bonds. The fit misses the energies by 0.04 meV per spin, where those energies span 5.2 meV per spin.", "All of one atom's couplings add up to: V +5.74 meV. In such a sum each counts as positive where it favours this order. In the model, parallel spins lie 4.9 meV per spin above this order, with the structure held.", "In the model this order is stable against every small turn, so no spiral, canting or other order lies lower."]}, "run_times": {"this_property": ["r²SCAN+U single point, 2 runs (20 atoms, 48 k-points, spin-polarised): 25 to 32 s each on 4 vCPUs (AMD EPYC).", "r²SCAN+U single point, 12 runs (40 atoms, spin-polarised): from 15 s (3×3×3 k-mesh) to 26 s (24 k-points) on 16 vCPUs (AMD EPYC), summing to 3.9 min.", "UppASD, classical Heisenberg Monte Carlo temperature scan with the model's ground state and spin waves (2 spins and 12 couplings per cell, supercells of some thousands of spins): 21 s on 16 vCPUs (AMD EPYC).", "Together these used 72 vCPU-minutes."]}}